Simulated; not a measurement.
{"formula": "Tl5Mn3Cl12", "space_group": "P-62m", "property": "relaxed structure and formation energy", "method": {"name": "r²SCAN+U+rVV10 (U = 1.7 eV on Mn)", "program": "our DFT code", "known_error": "On oxides and halides with a U in our tests, it missed measured formation enthalpies by 0.03 eV per atom and volumes by 2% on average. Its competing phases and elements may have used any of our builds. Put on one zero, their energies agreed within 0.13 meV per atom in nine of ten, but about one magnetic run in fifty ended in another state."}, "notes": ["A learned potential took the relaxation's first steps, and DFT finished it. No distortion of lower symmetry was looked for, except any that an order of spins or orbitals brings, so the crystal may be unstable against one.", "The values with spin–orbit coupling rest on a further run, with no atom moved and the spins started along c. All the others leave it out. In our tests on six compounds, our DFT code and VASP differed by 0.01 eV per atom on average in the coupling's effect on the formation energy.", "The hull is built from a list of measured and predicted phases of these elements, in the same method. Most of those were relaxed by a learned potential and then loosely by DFT, which in a few left the potential's cell as it was.", "The energies of the metals with a U, and of O₂, F₂ and Cl₂, each have a shift that is fitted to measured formation enthalpies.", "The states at the Fermi level are averaged over about 0.1 eV.", "A label such as Tl1 counts that element's sites, in the structure's order.", "The formation energy is relative to hcp Tl, Mn's fitted energy and Cl₂'s fitted energy.", "Our list of phases has no other structure of this formula, so none was compared.", "r²SCAN+U+rVV10 can choose the wrong magnetic order, or give one to a crystal that really has none."], "caution": "Some of these results are doubtful; see the notes after them.", "values": {"formation_energy_eV_per_atom": -1.333, "energy_above_hull_meV_per_atom": 48, "band_gap_eV": 0.0, "states_at_fermi_level_per_eV_per_atom": 0.33, "unenhanced_sommerfeld_coefficient_mJ_per_K2_per_mol_of_atoms": 0.79, "density_g_per_cm3": 5.08, "volume_Å3_per_atom": 26.37, "magnetic_order": "ferromagnetic", "kind_of_order_is_decided_in_this_method": false, "net_moment_μB_per_formula_unit": 14.17, "formation_energy_with_spin_orbit_eV_per_atom": -1.289, "band_gap_with_spin_orbit_eV": 0.0, "states_at_fermi_level_with_spin_orbit_per_eV_per_atom": 0.34, "dimensions_of_bonding": 3, "is_polar": false, "nearest_neighbours_Å": {"Mn–Cl": 2.5, "Tl–Cl": 3.07}, "neighbours": {"Tl1": "9 Cl (6 at 3.07 and 3 at 3.66 Å)", "Tl2": "7 Cl (1 at 3.12, 4 at 3.13 and 2 at 3.16 Å)", "Mn": "6 Cl (2 at 2.50, 2 at 2.56 and 2 at 2.58 Å) [MnCl₆ octahedron, angles 84 to 97°]", "Cl1": "2 Mn at 2.56 Å (97° apart) and 3 Tl (1 at 3.12 and 2 at 3.66 Å)", "Cl2": "2 Mn at 2.58 Å (96° apart) and 2 Tl at 3.16 Å", "Cl3": "1 Mn at 2.50 Å and 4 Tl (2 at 3.07 and 2 at 3.13 Å)"}, "shortest_distances_of_other_pairs_Å": {"Tl–Tl": 3.83, "Mn–Mn": 3.83}, "lowest_mixture_of_other_formulas": [{"formula": "TlMnCl3", "space_group": "Pnma", "share_of_atoms": 0.75, "formation_energy_eV_per_atom": -1.48, "structure_is_from": "the Materials Project"}, {"formula": "Tl2Cl3", "space_group": "Pnma", "share_of_atoms": 0.25, "formation_energy_eV_per_atom": -1.08, "structure_is_from": "the Materials Project"}], "energy_above_that_mixture_meV_per_atom": 48}, "structure": {"cell": {"a": 12.612, "c": 3.829}, "sites": [["Tl", "2c", "1/3", "2/3", 0], ["Tl", "3f", 0.2822, 0, 0], ["Mn", "3g", 0.6647, 0, 0.5], ["Cl", "3f", 0.5299, 0, 0], ["Cl", "3f", 0.802, 0, 0], ["Cl", "6k", 0.2292, 0.7822, 0.5]], "relaxed_in": "r²SCAN+U+rVV10 (U = 1.7 eV on Mn)", "before_relaxation": {"source": "a calculated one from the Alexandria database", "space_group": "P-62m", "cell": {"a": 12.962, "c": 3.916}, "sites": [["Tl", "2c", "1/3", "2/3", 0], ["Tl", "3f", 0.2793, 0, 0], ["Mn", "3g", 0.6641, 0, 0.5], ["Cl", "3f", 0.5342, 0, 0], ["Cl", "3f", 0.7964, 0, 0], ["Cl", "6k", 0.2131, 0.7753, 0.5]]}}, "notes_on_the_results": {"notes": ["Through its 9 Cl, Tl1 shares faces with 5 Tl, edges with 6 Mn, and corners with 9 Tl. Through its 7 Cl, Tl2 shares faces with 2 Tl, edges with 2 Tl and 4 Mn, and corners with 6 Tl and 2 Mn. Through its 6 Cl, Mn shares edges with 8 Tl and 2 Mn, and corners with 2 Tl.", "The magnetic order is undecided, since the lowest states are too close to rank with confidence.", "Occupations of the d shells' natural orbitals, out of 1 for each spin, with U = 1.7 eV on Mn: Mn, majority 1.00 × 3, 0.99, 0.97 and minority 0.10, 0.09, 0.03 × 2, 0.02.", "The electrons with a U may settle in several states, and this is the lowest that a search found in this cell.", "The crystal comes out as a metal with its U, which suits insulators: a U favours moments, and an order of charges or orbitals that would open a gap can be missed."]}, "run_times": {"relaxation_and_ground_state": ["The learned potential PET-OMat, first guess at the structure, which DFT may not use (20 atoms): 9 s on 4 vCPUs (AMD EPYC).", "Our DFT code, r²SCAN+U+rVV10 single point, 4 runs (20 atoms, spin-polarised): from 15 s to 82 s (both of those: 20 k-points, light settings) on 4 vCPUs, summing to 2.9 min.", "Our DFT code, r²SCAN+U+rVV10 search for the lowest filling of the orbitals, 2 runs (20 atoms, 16 k-points, spin-polarised, light settings): 30 s to 1.7 min each on 4 vCPUs.", "Our DFT code, r²SCAN+U+rVV10 relaxation (20 atoms, 90 k-points, spin-polarised, 9 steps): 4.9 min on 4 vCPUs (Intel Xeon 6975P-C).", "Our DFT code, r²SCAN+U+rVV10 relaxation, 2 runs (20 atoms, spin-polarised): 5 s (224 k-points, 2 steps) and 7 s (208 k-points, 5 steps) on one H100 GPU.", "Our DFT code, r²SCAN+U+rVV10 single point, 18 runs (spin-polarised, light settings): from 9 s (20 atoms, 81 k-points) to 5.0 min (80 atoms, 48 k-points) on 16 vCPUs, summing to 15 min.", "Our DFT code, r²SCAN+U+rVV10 relaxation, 4 runs (40 atoms, spin-polarised): from 69 s (112 k-points, 2 steps) to 3.8 min (45 k-points, 12 steps) on 16 vCPUs, summing to 9.8 min.", "Our DFT code, r²SCAN+U+rVV10 single point with band energies, 2 runs (20 atoms, 224 k-points, spin-polarised): 56 s (bands at 76 k-points) and 62 s (bands at 36 k-points) on 16 vCPUs (AMD EPYC).", "Our DFT code, r²SCAN+U+rVV10 single point with density of states (20 atoms, 72 k-points, 576-point k-mesh for the density of states, spin-polarised): 5 s on one H100 GPU.", "Our DFT code, r²SCAN+U+rVV10+SOC single point with density of states (20 atoms, 72 k-points, 576-point k-mesh for the density of states): 21 min on 16 vCPUs (Intel Xeon).", "Together these used 13 vCPU-hours and 16 s of an H100."]}}